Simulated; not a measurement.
{"material": "amorphous Ge₅₀Se₃₈Te₁₂", "nominal_atomic_percent": {"Ge": 50.0, "Se": 38.0, "Te": 12.0}, "how_its_cells_were_made": "A learned potential (a NEP) cooled 6 melts of about 100 atoms (starting temperature 1200 K) at 0.7 K/ps, under 0.3 GPa, and another, PET-MAD, annealed them. VASP, in r²SCAN+rVV10 without spin, then relaxed each glass's atoms and volume at 0 K. The melts were cooled under a load, which was chosen to bring six trial glasses near their measured densities. So fast a quench leaves more disorder than a real glass has, and the composition may really crystallise or unmix.", "cell": "Number 6 of 6. One cell's values scatter about the glass's.", "atoms_in_the_cell": {"Ge": 50, "Se": 38, "Te": 12}, "structure": {"method": "A learned potential's quench, last relaxed in r²SCAN+rVV10 by our DFT code.", "cubic_cell_side_angstrom": 13.94, "positions_angstrom": {"Ge": [[5.8, 9.44, 13.66], [4.47, 6.66, 2.94], [2.64, 13.67, 10.77], [4.4, 11.77, 6.67], [2.57, 1.63, 12.57], [5.25, 7.8, 11.46], [12.55, 1.24, 12.48], [12.54, 6.33, 7.7], [6.72, 5.48, 0.19], [5.45, 8.48, 6.31], [9.29, 12.17, 3.41], [5.49, 6.13, 7.1], [2.72, 1.18, 7.48], [9.57, 1.4, 7.33], [8.83, 3.77, 2.57], [0.78, 8.08, 3.31], [0.34, 2.38, 7.97], [0.69, 9.66, 7.87], [1.09, 5.87, 11.76], [9.21, 1.47, 13.25], [10.94, 9.24, 5.56], [12.55, 5.13, 5.51], [12.78, 9.99, 11.73], [8.09, 11.84, 1.03], [0.99, 11.71, 4.65], [2.55, 5.85, 13.85], [13.88, 12.05, 6.96], [4.02, 8.73, 4.4], [6.87, 12.13, 6.23], [8.14, 3.92, 10.11], [10.51, 3.68, 5.96], [2.82, 4.87, 4.77], [4.78, 12.95, 13.67], [8.02, 11.23, 11.36], [12.81, 12.66, 9.49], [11.92, 3.41, 9.52], [0.45, 13.15, 0.93], [10.18, 4.08, 13.7], [7.04, 4.64, 5.97], [10.25, 11.21, 8.34], [13.07, 1.76, 4.18], [4.06, 2.51, 4.18], [11.99, 12.14, 0.68], [11.72, 5.82, 0.59], [2.27, 7.62, 8.4], [6.32, 3.04, 13.88], [4.02, 2.44, 0.49], [7.48, 9.78, 5.82], [12.88, 6.4, 3.38], [12.98, 7.04, 12.77]], "Se": [[10.15, 2.25, 3.96], [4.46, 0.83, 5.83], [13.64, 10.2, 3.28], [9.09, 9.1, 7.44], [3.53, 4.8, 7.15], [11.27, 11.69, 6.06], [6.64, 7.2, 1.84], [5.7, 11.38, 1.47], [11.0, 7.37, 2.3], [6.69, 2.42, 11.62], [13.77, 9.14, 13.69], [0.49, 10.84, 10.18], [10.13, 1.74, 9.76], [0.61, 3.72, 5.4], [2.5, 12.65, 7.86], [3.51, 11.2, 4.41], [7.85, 13.22, 12.92], [4.77, 5.64, 12.65], [12.13, 3.75, 12.07], [12.39, 8.72, 7.71], [7.74, 1.7, 1.36], [7.31, 13.41, 4.33], [0.27, 0.65, 10.11], [11.65, 12.07, 12.06], [2.99, 4.28, 1.65], [4.02, 1.45, 9.51], [10.62, 5.46, 8.87], [1.97, 7.83, 5.37], [4.64, 9.82, 8.1], [13.5, 4.73, 1.81], [12.81, 0.9, 6.5], [11.62, 8.05, 11.05], [6.26, 3.75, 3.87], [4.22, 0.95, 2.3], [0.87, 13.75, 3.34], [8.52, 9.75, 3.7], [0.54, 5.85, 8.92], [0.59, 1.61, 0.09]], "Te": [[2.31, 11.71, 13.85], [11.22, 0.7, 1.04], [8.54, 9.56, 13.62], [6.6, 6.38, 9.43], [8.68, 5.97, 12.48], [8.08, 12.94, 8.41], [2.55, 8.12, 11.13], [2.29, 3.62, 10.8], [7.12, 2.69, 7.69], [2.73, 8.1, 1.35], [5.27, 11.21, 11.5], [9.13, 5.85, 5.09]]}}, "density": {"method": "The volume that VASP's r²SCAN+rVV10 gave after the learned potential's quench.", "known_error": "It was about 4% under the measured density in 32 chalcogenide glasses and films.", "g_per_cm3": 5.0}, "thermal_conductivity": {"method": "Calculated by the harmonic theory of Allen and Feldman, in r²SCAN+rVV10 without spin, by our plane-wave PAW DFT code. That relaxed the cell's atoms again at its volume, to 0.003 eV/Å, and found its force constants by perturbation theory, at 300 eV and Γ. They were interpolated to 4×4×4 wavevectors, with the long-ranged forces of the Born charges. A mode's diffusivity sums its couplings to the others by the heat flux, and we gave that sum's delta function a Gaussian's standard deviation of 0.38 meV, which is four spacings of the lower half of the modes. The modes have Bose–Einstein statistics, and the structure is frozen at every temperature. Anharmonicity, the long free paths of sound waves, any electrons' heat and a film's interfaces are left out.", "known_error": "It usually reads low, and it failed its check on changes. For about 35 chalcogenide glasses and films at room temperature, it gave a median of about 0.75 of the measured value, and 0.6 to 1.15 for eight in ten. Most bulk selenides read about 0.7, as did Ge₂Sb₂Te₅, the best-measured film, while one laboratory's films and two Te-rich glasses mostly read high. It followed the changes among bulk Ge–Ga–Se glasses, but among like tellurides it did worse than assuming none. Other temperatures are unchecked, and many such glasses soften or crystallise below 600 K.", "at_300_k_w_per_m_k": 0.212, "along_x_y_and_z_at_300_k_w_per_m_k": [0.204, 0.206, 0.227], "by_temperature_w_per_m_k": {"100 K": 0.189, "150 K": 0.202, "200 K": 0.208, "250 K": 0.211, "300 K": 0.212, "400 K": 0.214, "500 K": 0.215, "600 K": 0.215}}, "dielectric_response": {"method": "Perturbation theory in r²SCAN+rVV10 by our DFT code, on one shifted k-point, with the ions' part from the harmonic modes at Γ. One soft mode can dominate that part in a cell.", "known_error": "These weren't checked against measurements, and defect levels in a quenched cell's gap can inflate them. In 99 chalcogenide cells the electronic constant was a median 6% above that of a method in VASP, and the static one 9%. In this cell, the program warned that the k-points may be too few for this response.", "electronic_dielectric_constant": 13.5, "static_dielectric_constant": 27.4, "mean_born_charges_e": {"Ge": 2.13, "Se": -2.23, "Te": -1.83}}, "run_times": ["r²SCAN+rVV10 relaxation, perturbation theory with a field and Allen–Feldman sums in our DFT code (100 atoms): 1,064 s on 16 vCPUs (AMD EPYC)."]}